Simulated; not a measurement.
{"formula": "YbIr", "space_group": "Pm-3m", "property": "orbital make-up of the electronic states", "method": {"name": "r²SCAN, with Löwdin's projections of the states", "program": "our DFT code", "known_error": "In our tests on 61 crystals, our DFT code and VASP agreed within 0.05 eV on a centre and 1 point on a share nine times in ten, but another choice of orbitals often changes a share by 10 to 60% of itself, and typically moves a centre by 0.1 eV, or by 0.3 for an early metal's d and 0.7 for a metal's p."}, "notes": ["Our DFT code projects the states on free atoms' orbitals, made orthogonal by Löwdin's method, and our own script averages over energy, so counts and shares are approximate.", "A shell's centre is the mean energy of the middle 80% of its filled states, over all its element's atoms, and its marks are the means around their 10% and 90% points. Its count includes its share of the bonds, so a formally empty shell has one too.", "Energies are from the Fermi level, and states are counted down to −12 eV, or −17 for Yb 5d. A shell may have gaps between its marks, so its centre is a mean and needn't be a level. Weight in a distant band can pull a mark far out, and the centre too.", "Densities of states are of both spins, and are converged to about 5%, except beside narrow peaks and in dips. Those at the Fermi level are averaged over about 0.1 eV, so beside a steep edge they take in its tail.", "The rest of the states lies in shells that aren't named, such as most elements' outer s, or in no orbital, as between the atoms. Most metals' empty p shells aren't projected on, so their neighbours' counts and shares take in part of that weight.", "The d shell of Yb is wide enough to take in part of the neighbours' states, so its weight in the filled states and at the Fermi level can be too high.", "These states are calculated without spin–orbit coupling, which would split Ir 5d and Yb 4f.", "The remaining notes are on the crystal's structure and ground state.", "r²SCAN binds trivalent Yb too weakly, by about 0.6 eV for each Yb atom beyond its usual error, and divalent YbCl₂ by 0.4, in our tests against measurement. It also puts Yb's filled 4f levels too high, which narrows the gap of a compound of divalent Yb or closes it.", "r²SCAN can give a metal moments that are too large, or that the real one lacks, and can choose the wrong order."], "caution": "The crystal's structure or ground state is in some doubt; see the notes after the results.", "values": {"filled_shells": {"Yb 5d": {"electrons_per_atom": 2.2, "centre_eV": -2.78, "lower_mark_eV": -4.5, "upper_mark_eV": -0.7}, "Yb 4f": {"electrons_per_atom": 13.4, "centre_eV": -1.35, "lower_mark_eV": -2.1, "upper_mark_eV": -0.7}, "Ir 5d": {"electrons_per_atom": 8.0, "centre_eV": -2.28, "lower_mark_eV": -3.6, "upper_mark_eV": -0.9}}, "states_at_the_fermi_level_per_eV_per_atom": 1.67, "mean_states_per_eV_per_atom_in_ranges_from_the_fermi_level": {"−1.5 to 0 eV": 3.47, "−0.3 to 0 eV": 0.98, "0 to 0.3 eV": 1.34, "0 to 1.5 eV": 0.59}, "shares_at_the_fermi_level_percent": {"Yb 4f": 74, "Ir 5d": 13, "Yb 5d": 9, "the rest": 4}, "states_at_the_fermi_level_per_eV_per_atom_of_its_element": {"Yb 5d": 0.3, "Yb 4f": 2.47, "Ir 5d": 0.43}}, "structure": {"cell": {"a": 3.357}, "sites": [["Yb", "1a", 0, 0, 0], ["Ir", "1b", 0.5, 0.5, 0.5]], "relaxed_in": "r²SCAN", "starting_structure": "a measured one from the Crystallography Open Database"}, "ground_state": {"method": "r²SCAN", "program": "our DFT code", "energy_above_hull_meV_per_atom": 61, "magnetic_order": "ferromagnetic"}, "notes_on_the_results": {"notes": ["Within 1.5 eV of the Fermi level the density of states, per eV and atom and averaged over about 0.1 eV, is highest (11.09) at the lower end of that range. Within 1.5 eV of the Fermi level it is lowest (0.29) at +0.55 eV.", "The remaining notes are on the crystal's structure and ground state.", "Spin–orbit coupling takes the ground state's density of states at the Fermi level from 1.67 to 4.16 per eV per atom. So large a change may come from a sharp peak, and is then unreliable.", "Spin–orbit coupling takes the ground state's largest spin moment from 0.63 to 0.43 μB."]}, "run_times": {"this_property": ["Our DFT code, r²SCAN single point with density of states (2 atoms, 11×11×11 k-mesh, 20×20×20 k-mesh for the density of states, spin-polarised): 23 s on 4 vCPUs (AMD EPYC)."]}}